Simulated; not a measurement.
{"formula": "Zr3MnRh2", "space_group": "P4/mmm", "property": "magnetic moments under pressure", "method": {"name": "r²SCAN, from cells of slightly less and more volume with the shape and atoms relaxed, at 0 K", "program": "dft", "known_error": "In our tests of r²SCAN on three strongly magnetic metals, the net moment's fall with pressure was within 12% of the measured one in two of them, but three times too small in YFe₂, and in 29 crystals whose d ln m/d ln V was 1 or more, another meta-GGA found no magnetic order in half, and typically differed by a factor of two in the rest."}, "notes": ["The remaining notes are on the crystal's structure and ground state.", "r²SCAN can give a metal moments that are too large, or that the real one lacks, and can choose the wrong order."], "values": {"log_moment_slope_with_log_volume": 1.36, "hydrostatic_bulk_modulus_GPa": 132}, "structure": {"cell": {"a": 3.269, "c": 10.107}, "sites": [["Zr", "1a", 0, 0, 0], ["Zr", "2g", 0, 0, 0.3269], ["Mn", "1d", 0.5, 0.5, 0.5], ["Rh", "2h", 0.5, 0.5, 0.1566]], "relaxed_in": "r²SCAN", "starting_structure": "a calculated one from the Alexandria database"}, "ground_state": {"method": "r²SCAN", "program": "dft", "energy_above_hull_meV_per_atom": 59, "magnetic_order": "antiferromagnetic"}, "notes_on_the_results": {"notes": ["With 2% less and more volume (steps of 0.02 in ln V), and the shape and atoms relaxed, in the same magnetic order, the pressure changes by +2.75 and −2.54 GPa, which is a bulk modulus of 132 GPa. Each 1% of volume changes a by 0.31% and c by 0.38%.", "The integral of the spin density's size, which is 0.86 μB per atom, changes by −2.77% when squeezed and by +2.68% when stretched, so d ln m/d ln V is 1.36."]}, "run_times": {"this_property": ["r²SCAN relaxation in a fixed cell, 7 runs (12 atoms, 484 k-points, spin-polarised): from 22 s (2 steps) to 80 s (3 steps) on 16 vCPUs, summing to 4.2 min."]}}